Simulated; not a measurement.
{"formula": "Ag2P2O5F2", "space_group": "C2/c", "property": "electric field gradients and quadrupole couplings", "method": {"name": "r²SCAN+rVV10", "program": "dft", "known_error": "In our tests on 74 crystals, 83 quadrupole couplings of various elements lay typically 10% from the measured ones, and within 25% four times in five, though small ones can be far off."}, "notes": ["The gradients are for atoms at rest. Vzz is the tensor's principal value of largest size. A coupling is the size of eQVzz/h, for the isotope's tabulated quadrupole moment Q (Stone, IAEA, INDC(NDS)-0833, 2021). A site's number counts its element's sites in the structure's order.", "The remaining notes are on the crystal's structure and ground state.", "r²SCAN+rVV10 puts Cu's and Ag's filled d levels too high, so such a compound's gap is typically 0.8 to 1.5 eV too narrow, and can close."], "structure": {"cell": {"a": 11.863, "b": 7.425, "c": 6.522, "beta": 90.94}, "sites": [["Ag", "8f", 0.1389, 0.1289, 0.3741], ["P", "8f", 0.1043, 0.2924, 0.8688], ["O", "4e", 0, 0.6158, 0.25], ["O", "8f", 0.0628, 0.177, 0.0388], ["O", "8f", 0.1864, 0.2136, 0.7233], ["F", "8f", 0.1559, 0.4684, 0.9595]], "relaxed_in": "r²SCAN+rVV10", "starting_structure": "a guess, made by putting other elements into another crystal's structure, and relaxing or resizing it with learned potentials"}, "values": {"sites": {"Ag": {"Vzz_1e21_V_per_m2": 6.87, "asymmetry": 0.47}, "P": {"Vzz_1e21_V_per_m2": -8.07, "asymmetry": 0.5}, "O1": {"Vzz_1e21_V_per_m2": 13.2, "asymmetry": 0.61, "Vzz_axis": "at 25° to its shortest bond (to P)", "isotope": "17O", "quadrupole_coupling_size_MHz": 8.18, "highest_NQR_line_MHz": 2.31}, "O2": {"Vzz_1e21_V_per_m2": 7.89, "asymmetry": 0.28, "Vzz_axis": "towards a neighbouring P", "isotope": "17O", "quadrupole_coupling_size_MHz": 4.88, "highest_NQR_line_MHz": 1.44}, "O3": {"Vzz_1e21_V_per_m2": 7.73, "asymmetry": 0.41, "Vzz_axis": "towards a neighbouring P", "isotope": "17O", "quadrupole_coupling_size_MHz": 4.79, "highest_NQR_line_MHz": 1.39}, "F": {"Vzz_1e21_V_per_m2": 17.2, "asymmetry": 0.09}}}, "ground_state": {"method": "r²SCAN+rVV10", "program": "dft", "energy_above_hull_meV_per_atom": 2, "magnetic_order": "none"}, "notes_on_the_results": {"notes": ["By Löwdin's projections, O1's p orbital along the axis of Vzz holds 1.48 electrons, and the two across it 1.80 each on average; O2's p orbital along the axis of Vzz holds 1.57 electrons, and the two across it 1.77 each on average; O3's p orbital along the axis of Vzz holds 1.57 electrons, and the two across it 1.76 each on average. These counts move charge from anions to cations, so they compare only between sites with like neighbours, and to about 0.03 electron. In our tests such counts followed large changes of a gradient, but not always those of about 10%."]}, "run_times": {"this_property": ["r²SCAN+rVV10 single point with electric field gradients (22 atoms, 144 k-points): 13 s on 16 vCPUs (AMD EPYC).", "r²SCAN+rVV10 single point (22 atoms, 144 k-points): 14 s on 16 vCPUs (AMD EPYC).", "Together these used 7.2 vCPU-minutes."]}}